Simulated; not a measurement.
{"film": "amorphous InGaZnO₄ of low density (4.75 g/cm³)", "defect": "one added H", "method": "Plane-wave PAW DFT in VASP 6.6.1, with the potentials In_d, Ga_d_GW, Zn, O and H, at 450 eV, in a periodic amorphous cell of about 72 metal atoms, made self-consistent at the one k-point (¼, ¼, ¼). Each run begins with a rough one in PBEsol, which in a charged cell gives a BRMIX warning, as it starts from neutral atoms. Every run is a single point at a structure that r²SCAN relaxed in our DFT code, in a cell that a learned potential had quenched. A defect's structure is a minimum from a search about one site. It needn't be the lowest there, nor its charge the stable one. The cell has one defect for about 100 O, and a uniform background cancels any charge. Its O are matched to the perfect film's by the least movement, which also names any vacant site, and a distance from the defect is from the nearest of that site and its H. r²SCAN and LAK are meta-GGAs, and HSE06 is a screened hybrid. A shift is a core electron's binding energy, as XPS sees it, less its element's mean in the perfect cell. An initial-state shift has no hole, and is that of the depth of r²SCAN's 1s level, for the metals too. A shift with the hole comes from the cost in total energy of taking an electron from one atom's O 1s, In 3d, Ga 2p or Zn 2p shell and out of the cell, while the valence electrons relax, without spin, and the atoms and the other core electrons are held. That cost less the 1s level's depth is set against its mean over eight O, or two atoms of that metal, drawn at random from the perfect cell, and the difference is added to the initial-state shift. A defect's cell is aligned with the perfect one on the levels of the half of the atoms that lie furthest from the defect. The atoms described are any hydroxyl's O, the nearest metal to any H on metal and, where electrons are trapped, the nearby metal or pair of metals whose spheres gain most s electrons in r²SCAN. Beside an H, those must also match the metals that hold the electrons in our DFT code. If that leaves no O or no metal, the most changed one is added, which is that within 4 Å whose 1s level the defect moves most, up or down. In, Ga and Zn count as bonded to O within 2.65, 2.35 and 2.5 Å, and to H within 2.45, 2.2 and 2.25, and H to O within 1.3. Sites with no such form, which can be most of them, give no value. Two sites that lead to one form count once, and a quantity is over those that have it in all its methods.", "film's_making": "The film is modelled by 8 cubic, periodic and stoichiometric cells of 168 atoms, with no surface and no hydrogen of their own. A learned potential cooled each from a melt, at 10 K/ps from 1,900 to 700 K, in a swollen box that it then released, which left it less dense, with wider voids. r²SCAN relaxed the cells to zero pressure, though a cube keeps a shear stress of about 1 GPa, and aged them: it put a vacancy (neutral, and +2) or a proton at each O, or a hydride beside each metal atom, relaxed, undid that and relaxed again, and kept any form that was over 0.04 eV lower with no O–O or metal–metal bond. A wider search can still find lower ones. A sputtered or ALD film isn't made so, and its structure may differ.", "known_errors": "An initial-state shift can have the wrong sign beside a defect: in our first 450 or so defects, r²SCAN's hole added 0.4 to 1.0 eV at a hydroxyl, and took 0.3 to 1.0 eV from a metal with trapped electrons, 0.2 ± 0.1 from a hydride's metal and 0.1 ± 0.2 from an O beside a vacancy. Beside a charged defect that was alone, with no free carriers, the shifts would be roughly 0.2 eV higher for each positive charge and lower for each negative one, which can be 100% of them, and that isn't added. The few drawn atoms leave the zero of the shifts with a hole unsure by about 0.04 eV, or 8% of a shift of 0.5 eV. In five defects' cells, a cutoff of 600 eV or four k-points moved r²SCAN's shifts by at most 0.01 eV, or 2% of their mean size. Between gases, such shifts were within about 5% of those of PySCF with all electrons, though each metal had only two or three gases. No larger cell was tried, and no second code has repeated a film.", "lab_check": "Against hydroxyls' measured O 1s shifts in eight crystalline hydroxides and oxyhydroxides, r²SCAN's were 14% (0.16 eV) off on average, mostly too small, which passes our bar of 25%. LAK's and HSE06's were 12% off. In amorphous InGaZnO₄, ZnGa₂O₄ and ZnAl₂O₄, seven separations of O 1s from a metal's line, less the same in that metal's own oxide, were 92% (0.23 eV) off in r²SCAN, which misses that bar, though the sources themselves scatter by 0.1 to 0.3 eV. The shifts of metal–metal bonds in GaSe and InSe had the right sign and were 33% too small, but are too few for a test. No shift at a vacancy or a hydride was checked.", "summary_of": "XPS shifts", "density_g/cm³": 4.75, "cells": 8, "the Ga 2p shift of a metal with a share of the trapped electrons at charge −1 (with two electrons trapped on metals), with the hole, in eV": {"values": 6, "how_many_of_those_are_of_a_form_that": {"leaves a lasting rearrangement of the film": 5, "is of a sort that in HSE06 is almost never as stable as charge +1, except in Ga-rich films with no In": 6, "relaxes to another structure in HSE06": 1, "is shallow in r²SCAN, and may ionise in a larger cell": 2, "lies over another that a wider search found at its site": 1}, "mean": {"r²SCAN": -0.76, "LAK": -0.8, "HSE06": -0.84}, "standard_deviation": {"HSE06": 0.25}, "least": {"r²SCAN": -1.06, "LAK": -1.07, "HSE06": -1.18}, "most": {"r²SCAN": -0.52, "LAK": -0.55, "HSE06": -0.59}}, "the Ga 2p shift of the most changed metal within 4 Å at charge +1, with the hole, in eV": {"values": 10, "how_many_of_those_are_of_a_form_that": {"leaves a lasting rearrangement of the film": 5}, "mean": {"r²SCAN": 0.28, "LAK": 0.29, "HSE06": 0.3}, "standard_deviation": {"r²SCAN": 0.4, "HSE06": 0.42}, "least": {"r²SCAN": -0.32, "LAK": -0.34, "HSE06": -0.3}, "most": {"r²SCAN": 0.96, "LAK": 1.01, "HSE06": 1.01}}, "the Ga 2p shift of the nearest metal to an H on metal at charge −1, with the hole, in eV": {"values": 15, "how_many_of_those_are_of_a_form_that": {"is of a sort that usually isn't the lowest at this charge": 15, "leaves a lasting rearrangement of the film": 3, "relaxes to another structure in HSE06": 1}, "mean": {"r²SCAN": -0.29, "LAK": -0.28, "HSE06": -0.32}, "standard_deviation": {"r²SCAN": 0.2, "LAK": 0.2, "HSE06": 0.21}, "least": {"r²SCAN": -0.73, "LAK": -0.77, "HSE06": -0.77}, "most": {"r²SCAN": -0.02, "LAK": 0.0, "HSE06": -0.03}, "mean_by_the_atom's_neighbours,_or_for_a_hydroxyl's_H_by_its_O's": {"3 O and 1 H (11 values)": {"r²SCAN": -0.29, "LAK": -0.29, "HSE06": -0.32}, "4 O and 1 H (4 values)": {"r²SCAN": -0.3, "LAK": -0.26, "HSE06": -0.32}}}, "the In 3d shift of a metal with a share of the trapped electrons at charge −1 (with two electrons trapped on metals), with the hole, in eV": {"values": 33, "how_many_of_those_are_of_a_form_that": {"leaves a lasting rearrangement of the film": 14, "is of a sort that in HSE06 is almost never as stable as charge +1, except in Ga-rich films with no In": 33, "is shallow in r²SCAN, and may ionise in a larger cell": 13, "lies over another that a wider search found at its site": 4}, "mean": {"r²SCAN": -0.58, "LAK": -0.54, "HSE06": -0.67}, "standard_deviation": {"r²SCAN": 0.33, "LAK": 0.32, "HSE06": 0.37}, "least": {"r²SCAN": -1.55, "LAK": -1.47, "HSE06": -1.74}, "most": {"r²SCAN": 0.01, "LAK": 0.08, "HSE06": -0.02}, "mean_by_the_atom's_neighbours,_or_for_a_hydroxyl's_H_by_its_O's": {"2 O (6 values)": {"r²SCAN": -0.53, "LAK": -0.45, "HSE06": -0.6}, "3 O (18 values)": {"r²SCAN": -0.56, "LAK": -0.52, "HSE06": -0.64}, "4 O (6 values)": {"r²SCAN": -0.67, "LAK": -0.65, "HSE06": -0.78}, "5 O (3 values)": {"r²SCAN": -0.64, "LAK": -0.63, "HSE06": -0.76}}}, "the In 3d shift of the most changed metal within 4 Å at charge +1, with the hole, in eV": {"values": 11, "how_many_of_those_are_of_a_form_that": {"leaves a lasting rearrangement of the film": 3, "lies over another that a wider search found at its site": 2}, "mean": {"r²SCAN": 0.35, "LAK": 0.38, "HSE06": 0.37}, "standard_deviation": {"r²SCAN": 0.22, "HSE06": 0.24}, "least": {"r²SCAN": 0.04, "LAK": 0.03, "HSE06": 0.03}, "most": {"r²SCAN": 0.71, "LAK": 0.75, "HSE06": 0.76}, "mean_by_the_atom's_neighbours,_or_for_a_hydroxyl's_H_by_its_O's": {"5 O (7 values)": {"r²SCAN": 0.36, "LAK": 0.39, "HSE06": 0.39}, "6 O (3 values)": {"r²SCAN": 0.35, "LAK": 0.4, "HSE06": 0.36}}}, "the In 3d shift of the nearest metal to an H on metal at charge −1, with the hole, in eV": {"values": 10, "how_many_of_those_are_of_a_form_that": {"is of a sort that usually isn't the lowest at this charge": 10, "leaves a lasting rearrangement of the film": 2, "relaxes to another structure in HSE06": 1}, "mean": {"r²SCAN": -0.19, "LAK": -0.18}, "standard_deviation": {"r²SCAN": 0.33, "LAK": 0.36, "HSE06": 0.37}, "least": {"r²SCAN": -0.59, "LAK": -0.59, "HSE06": -0.68}, "most": {"r²SCAN": 0.47, "LAK": 0.56, "HSE06": 0.48}, "mean_by_the_atom's_neighbours,_or_for_a_hydroxyl's_H_by_its_O's": {"4 O and 1 H (6 values)": {"r²SCAN": -0.22, "LAK": -0.2, "HSE06": -0.27}, "5 O and 1 H (3 values)": {"r²SCAN": -0.11, "LAK": -0.1, "HSE06": -0.13}}}, "the O 1s shift of a hydroxyl's O at charge +1, with the hole, in eV": {"values": 33, "how_many_of_those_are_of_a_form_that": {"leaves a lasting rearrangement of the film": 12, "lies over another that a wider search found at its site": 4, "relaxes to another structure in HSE06": 1}, "mean": {"r²SCAN": 1.7, "LAK": 1.83, "HSE06": 1.74}, "standard_deviation": {"r²SCAN": 0.32, "LAK": 0.32, "HSE06": 0.33}, "least": {"r²SCAN": 0.92, "LAK": 1.04, "HSE06": 0.92}, "most": {"r²SCAN": 2.3, "LAK": 2.44, "HSE06": 2.34}, "mean_by_the_atom's_neighbours,_or_for_a_hydroxyl's_H_by_its_O's": {"GaZn (4 values)": {"r²SCAN": 1.73, "LAK": 1.82, "HSE06": 1.76}, "In2 (4 values)": {"r²SCAN": 1.58, "LAK": 1.72, "HSE06": 1.62}, "In2Ga (3 values)": {"r²SCAN": 1.59, "LAK": 1.74, "HSE06": 1.62}, "In2Zn (3 values)": {"r²SCAN": 1.58, "LAK": 1.71, "HSE06": 1.61}, "In3 (3 values)": {"r²SCAN": 1.87, "LAK": 2.04, "HSE06": 1.93}, "InGa (3 values)": {"r²SCAN": 1.9, "LAK": 2.03, "HSE06": 1.94}, "InGaZn (4 values)": {"r²SCAN": 1.85, "LAK": 1.97, "HSE06": 1.88}, "InZn2 (7 values)": {"r²SCAN": 1.57, "LAK": 1.69, "HSE06": 1.59}}}, "the O 1s shift of a hydroxyl's O at charge −1 (with two electrons trapped on metals), with the hole, in eV": {"values": 34, "how_many_of_those_are_of_a_form_that": {"leaves a lasting rearrangement of the film": 15, "is of a sort that in HSE06 is almost never as stable as charge +1, except in Ga-rich films with no In": 34, "is shallow in r²SCAN, and may ionise in a larger cell": 13, "lies over another that a wider search found at its site": 6, "relaxes to another structure in HSE06": 1}, "mean": {"r²SCAN": 1.09, "LAK": 1.21, "HSE06": 1.08}, "standard_deviation": {"r²SCAN": 0.5, "LAK": 0.51, "HSE06": 0.53}, "least": {"r²SCAN": -0.1, "LAK": 0.03, "HSE06": -0.16}, "most": {"r²SCAN": 2.08, "LAK": 2.19, "HSE06": 2.1}, "mean_by_the_atom's_neighbours,_or_for_a_hydroxyl's_H_by_its_O's": {"In2Zn (4 values)": {"r²SCAN": 1.28, "LAK": 1.4, "HSE06": 1.27}, "InGa (6 values)": {"r²SCAN": 0.84, "LAK": 0.94, "HSE06": 0.82}, "InGaZn (5 values)": {"r²SCAN": 1.44, "LAK": 1.57, "HSE06": 1.44}, "InZn (7 values)": {"r²SCAN": 0.64, "LAK": 0.74, "HSE06": 0.6}, "InZn2 (4 values)": {"r²SCAN": 1.56, "LAK": 1.66, "HSE06": 1.56}}}, "the O 1s shift of the most changed O within 4 Å at charge −1, with the hole, in eV": {"values": 32, "how_many_of_those_are_of_a_form_that": {"is of a sort that usually isn't the lowest at this charge": 32, "leaves a lasting rearrangement of the film": 9, "lies over another that a wider search found at its site": 1, "relaxes to another structure in HSE06": 2}, "mean": {"HSE06": -0.45}, "standard_deviation": {"r²SCAN": 0.47, "LAK": 0.48, "HSE06": 0.49}, "least": {"r²SCAN": -1.26, "LAK": -1.3, "HSE06": -1.35}, "most": {"r²SCAN": 0.7, "LAK": 0.69, "HSE06": 0.71}, "mean_by_the_atom's_neighbours,_or_for_a_hydroxyl's_H_by_its_O's": {"Ga2Zn (3 values)": {"r²SCAN": 0.07, "LAK": 0.06, "HSE06": 0.06}, "In2Ga (3 values)": {"r²SCAN": -0.53, "LAK": -0.52, "HSE06": -0.53}, "In2Ga2 (3 values)": {"r²SCAN": 0.17, "LAK": 0.18, "HSE06": 0.18}, "In2GaZn (3 values)": {"r²SCAN": -0.01, "LAK": 0.0, "HSE06": -0.02}, "In2Zn (4 values)": {"r²SCAN": -0.77, "LAK": -0.79, "HSE06": -0.8}, "InGaZn (7 values)": {"r²SCAN": -0.69, "LAK": -0.71, "HSE06": -0.72}}}, "the Zn 2p shift of a metal with a share of the trapped electrons at charge −1 (with two electrons trapped on metals), with the hole, in eV": {"values": 8, "how_many_of_those_are_of_a_form_that": {"is shallow in r²SCAN, and may ionise in a larger cell": 4, "leaves a lasting rearrangement of the film": 4, "is of a sort that in HSE06 is almost never as stable as charge +1, except in Ga-rich films with no In": 8, "lies over another that a wider search found at its site": 3, "relaxes to another structure in HSE06": 1}, "mean": {"r²SCAN": -0.15, "LAK": -0.17}, "standard_deviation": {"r²SCAN": 0.22, "LAK": 0.22, "HSE06": 0.25}, "most": {"LAK": 0.18, "HSE06": 0.19}}, "the Zn 2p shift of the most changed metal within 4 Å at charge +1, with the hole, in eV": {"values": 12, "how_many_of_those_are_of_a_form_that": {"leaves a lasting rearrangement of the film": 4, "lies over another that a wider search found at its site": 2, "relaxes to another structure in HSE06": 1}, "mean": {"r²SCAN": 0.38, "LAK": 0.38, "HSE06": 0.4}, "standard_deviation": {"r²SCAN": 0.31, "LAK": 0.31, "HSE06": 0.33}, "least": {"r²SCAN": -0.2, "LAK": -0.2, "HSE06": -0.21}, "most": {"r²SCAN": 0.91, "LAK": 0.9, "HSE06": 0.98}, "mean_by_the_atom's_neighbours,_or_for_a_hydroxyl's_H_by_its_O's": {"3 O (5 values)": {"r²SCAN": 0.61, "LAK": 0.61, "HSE06": 0.65}, "4 O (7 values)": {"r²SCAN": 0.2, "LAK": 0.22, "HSE06": 0.22}}}, "the Zn 2p shift of the nearest metal to an H on metal at charge −1, with the hole, in eV": {"values": 7, "how_many_of_those_are_of_a_form_that": {"is of a sort that usually isn't the lowest at this charge": 7, "leaves a lasting rearrangement of the film": 4, "lies over another that a wider search found at its site": 1}, "mean": {"r²SCAN": -0.21, "LAK": -0.22, "HSE06": -0.24}, "standard_deviation": {"LAK": 0.45, "HSE06": 0.45}, "least": {"r²SCAN": -0.62, "LAK": -0.67, "HSE06": -0.68}, "most": {"r²SCAN": 0.69, "LAK": 0.7, "HSE06": 0.69}}, "the change from the perfect film in the mean initial-state shift of the O other than a hydroxyl's within 4 Å of the defect at charge +1, in eV": {"values": 33, "how_many_of_those_are_of_a_form_that": {"leaves a lasting rearrangement of the film": 12, "lies over another that a wider search found at its site": 4, "relaxes to another structure in HSE06": 1}, "mean": {"r²SCAN": 0.15}, "standard_deviation": {"r²SCAN": 0.12}, "least": {"r²SCAN": -0.22}, "most": {"r²SCAN": 0.3}}, "the change from the perfect film in the mean initial-state shift of the O other than a hydroxyl's within 4 Å of the defect at charge −1 (with two electrons trapped on metals), in eV": {"values": 34, "how_many_of_those_are_of_a_form_that": {"leaves a lasting rearrangement of the film": 15, "is of a sort that in HSE06 is almost never as stable as charge +1, except in Ga-rich films with no In": 34, "is shallow in r²SCAN, and may ionise in a larger cell": 13, "lies over another that a wider search found at its site": 6, "relaxes to another structure in HSE06": 1}, "mean": {"r²SCAN": -0.11}, "standard_deviation": {"r²SCAN": 0.14}, "least": {"r²SCAN": -0.4}}, "the change from the perfect film in the mean initial-state shift of the O within 4 Å of the defect at charge −1, in eV": {"values": 32, "how_many_of_those_are_of_a_form_that": {"is of a sort that usually isn't the lowest at this charge": 32, "leaves a lasting rearrangement of the film": 9, "lies over another that a wider search found at its site": 1, "relaxes to another structure in HSE06": 2}, "mean": {"r²SCAN": -0.19}, "standard_deviation": {"r²SCAN": 0.12}, "least": {"r²SCAN": -0.49}, "most": {"r²SCAN": 0.15}}, "the change from the perfect film in the number of the cell's O other than a hydroxyl's with an initial-state shift of over +0.8 eV at charge +1": {"values": 33, "how_many_of_those_are_of_a_form_that": {"leaves a lasting rearrangement of the film": 12, "lies over another that a wider search found at its site": 4, "relaxes to another structure in HSE06": 1}, "mean": {"r²SCAN": 1.06}, "standard_deviation": {"r²SCAN": 1.37}, "least": {"r²SCAN": -2.0}, "most": {"r²SCAN": 4.0}}, "the change from the perfect film in the number of the cell's O other than a hydroxyl's with an initial-state shift of over +0.8 eV at charge −1 (with two electrons trapped on metals)": {"values": 34, "how_many_of_those_are_of_a_form_that": {"leaves a lasting rearrangement of the film": 15, "is of a sort that in HSE06 is almost never as stable as charge +1, except in Ga-rich films with no In": 34, "is shallow in r²SCAN, and may ionise in a larger cell": 13, "lies over another that a wider search found at its site": 6, "relaxes to another structure in HSE06": 1}, "mean": {"r²SCAN": -0.18}, "standard_deviation": {"r²SCAN": 1.09}, "least": {"r²SCAN": -2.0}, "most": {"r²SCAN": 3.0}}, "the change from the perfect film in the number of the cell's O with an initial-state shift of over +0.8 eV at charge −1": {"values": 32, "how_many_of_those_are_of_a_form_that": {"is of a sort that usually isn't the lowest at this charge": 32, "leaves a lasting rearrangement of the film": 9, "lies over another that a wider search found at its site": 1, "relaxes to another structure in HSE06": 2}, "mean": {"r²SCAN": -0.28}, "standard_deviation": {"r²SCAN": 0.89}, "least": {"r²SCAN": -2.0}, "most": {"r²SCAN": 2.0}}}